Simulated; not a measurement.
{"formula": "LaPt2Ag2", "space_group": "I4/mmm", "property": "electric field gradients and quadrupole couplings", "method": {"name": "r²SCAN", "program": "dft", "known_error": "These runs use's own PAW data, which differ from the ground state's."}, "notes": ["The gradients are for atoms at rest. Vzz is the tensor's principal value of largest size. A coupling is the size of eQVzz/h, for the isotope's tabulated quadrupole moment Q (Stone, IAEA, INDC(NDS)-0833, 2021).", "Spin–orbit coupling is left out, which can move the gradients at and beside Pt. In our tests it moved some heavy elements' by next to nothing, and Bi's in Bi₂Se₃ by over half.", "We haven't compared a gradient at Pt with measurement, so the known error doesn't cover it."], "caution": "Some of these results are doubtful; see the notes after them.", "values": {"sites": {"La": {"Vzz_1e21_V_per_m2": 12.1, "asymmetry": 0.0, "isotope": "139La", "quadrupole_coupling_size_MHz": 60.4, "highest_NQR_line_MHz": 12.9}, "Pt": {"Vzz_1e21_V_per_m2": -29.0, "asymmetry": 0.0, "Vzz_axis": "along c (towards a neighbouring Pt)"}, "Ag": {"Vzz_1e21_V_per_m2": 2.28, "asymmetry": 0.0}}}, "structure": {"cell": {"a": 4.005, "c": 13}, "sites": [["La", "2a", 0, 0, 0], ["Pt", "4e", 0, 0, 0.3994], ["Ag", "4d", 0, 0.5, 0.25]], "relaxed_in": "r²SCAN", "starting_structure": "a calculated one from the Alexandria database"}, "ground_state": {"method": "r²SCAN", "program": "dft", "energy_above_hull_meV_per_atom": 84, "magnetic_order": "none"}, "notes_on_the_results": {"notes": ["By Löwdin's projections in the DFT code, Pt's d orbitals hold 9.15 electrons, and dxy + dx²−y² − (dxz + dyz)/2 − dz² is +0.07, with z along the axis of Vzz. These counts move charge from anions to cations, so they compare only between sites with like neighbours, and to about 0.03 electron. A positive imbalance makes Vzz more positive, but uneven p orbitals, which aren't counted, often outweigh it.", "The gradient at Pt is what is left of large parts that cancel.", "At La and Ag, a coarser mesh of k-points may change the gradient by up to a quarter, or by 0.04 × 10²¹ V/m² where it is small."]}, "run_times": {"this_property": ["r²SCAN single point with electric field gradients (5 atoms, 4,000 k-points): 46 s on 4 vCPUs (Intel Xeon).", "r²SCAN single point with electric field gradients on a coarser k-mesh as a check (5 atoms, 1,944 k-points): 15 s on 4 vCPUs (Intel Xeon).", "r²SCAN single point (5 atoms, 864 k-points): 22 s on 4 vCPUs (Intel Xeon).", "Together these used 5.5 vCPU-minutes."]}}